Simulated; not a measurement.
{"formula": "AcGaWO6", "space_group": "P312", "property": "electric field gradients and quadrupole couplings", "method": {"name": "r²SCAN", "program": "dft", "known_error": "In our tests on 74 crystals, 83 quadrupole couplings of various elements lay typically 10% from the measured ones, and within 25% four times in five, though small ones can be far off."}, "notes": ["The gradients are for atoms at rest. Vzz is the tensor's principal value of largest size. A coupling is the size of eQVzz/h, for the isotope's tabulated quadrupole moment Q (Stone, IAEA, INDC(NDS)-0833, 2021).", "Spin–orbit coupling is left out, which can move the gradients at and beside W. In our tests it moved some heavy elements' by next to nothing, and Bi's in Bi₂Se₃ by over half.", "We haven't compared a gradient at Ac and W with measurement, so the known error doesn't cover it.", "The remaining notes are on the crystal's structure and ground state.", "In a wide-gap oxide of Ti, V, Nb, Ta, Mo or W, the gap in r²SCAN is typically 0 to 15% below the measured edge of absorption, by our tests.", "With spin–orbit coupling a gap in r²SCAN is usually too narrow, so it needn't be nearer the real one than the gap without."], "structure": {"cell": {"a": 5.191, "c": 5.333}, "sites": [["Ga", "1a", 0, 0, 0], ["Ac", "1d", "1/3", "2/3", 0.5], ["W", "1e", "2/3", "1/3", 0], ["O", "6l", 0.3415, 0.0556, 0.2052]], "relaxed_in": "r²SCAN", "starting_structure": "a calculated one from the Alexandria database"}, "values": {"sites": {"Ga": {"Vzz_1e21_V_per_m2": -0.51, "asymmetry": 0.0, "Vzz_axis": "along c", "isotope": "69Ga", "quadrupole_coupling_size_MHz": 2.11, "highest_NQR_line_MHz": 1.05}, "Ac": {"Vzz_1e21_V_per_m2": -12.8, "asymmetry": 0.0}, "W": {"Vzz_1e21_V_per_m2": 1.04, "asymmetry": 0.0}, "O": {"Vzz_1e21_V_per_m2": 1.89, "asymmetry": 0.6, "isotope": "17O", "quadrupole_coupling_size_MHz": 1.17, "highest_NQR_line_MHz": 0.331}}}, "ground_state": {"method": "r²SCAN", "program": "dft", "energy_above_hull_meV_per_atom": 64, "magnetic_order": "none"}, "notes_on_the_results": {"notes": ["By Löwdin's projections, Ga's p orbital along the axis of Vzz holds 0.43 electrons, and the two across it 0.44 each on average. These counts move charge from anions to cations, so they compare only between sites with like neighbours, and to about 0.03 electron. In our tests an imbalance of under 0.2 electron followed the gradient poorly."]}, "run_times": {"this_property": ["r²SCAN single point with electric field gradients (9 atoms, 7×7×7 k-mesh): 19 s on 4 vCPUs (Intel Xeon).", "r²SCAN single point (9 atoms, 7×7×7 k-mesh): 29 s on 4 vCPUs (Intel Xeon).", "Together these used 3.2 vCPU-minutes."]}}